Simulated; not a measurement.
{"formula": "K2ZnI4", "space_group": "P2_1", "property": "relaxed structure and formation energy", "method": {"name": "r²SCAN+rVV10", "program": "our DFT code"}, "notes": ["The values with spin–orbit coupling rest on a further run, with no atom moved. All the others leave it out. In our tests on six compounds, our DFT code and VASP differed by 0.01 eV per atom on average in the coupling's effect on the formation energy.", "The hull is built from a list of measured and predicted phases of these elements, in the same method. Most of those were relaxed by a learned potential and then loosely by DFT, which in a few left the potential's cell as it was.", "A label such as K1 counts that element's sites, in the structure's order.", "The formation energy is relative to bcc K, hcp Zn and solid I₂.", "The gap of a halide in r²SCAN+rVV10 is typically 25 to 35% too narrow, by our tests.", "With spin–orbit coupling a gap in r²SCAN+rVV10 is usually too narrow, so it needn't be nearer the real one than the gap without."], "caution": "Some of these results are doubtful; see the notes after them.", "structure": {"cell": {"a": 7.764, "b": 8.094, "c": 9.316, "beta": 107.72}, "sites": [["K", "2a", 0.2258, 0, 0.0562], ["K", "2a", 0.2545, 0.9954, 0.5644], ["Zn", "2a", 0.2192, 0.5435, 0.8016], ["I", "2a", 0.0299, 0.2717, 0.7516], ["I", "2a", 0.0292, 0.2763, 0.2646], ["I", "2a", 0.407, 0.5754, 0.0848], ["I", "2a", 0.4133, 0.5692, 0.6176]], "relaxed_in": "r²SCAN+rVV10", "before_relaxation": {"source": "a calculated one from the Open Quantum Materials Database", "space_group": "P2_1", "cell": {"a": 7.886, "b": 8.155, "c": 9.791, "beta": 108.4}, "sites": [["K", "2a", 0.2144, 0, 0.0499], ["K", "2a", 0.2669, 0.9972, 0.571], ["Zn", "2a", 0.2192, 0.5168, 0.7971], ["I", "2a", 0.0079, 0.2568, 0.7393], ["I", "2a", 0.0136, 0.2624, 0.2674], ["I", "2a", 0.4003, 0.5312, 0.0733], ["I", "2a", 0.4221, 0.5288, 0.6293]]}}, "values": {"formation_energy_eV_per_atom": -1.269, "energy_above_hull_meV_per_atom": 0, "cohesive_energy_eV_per_atom": 2.6, "band_gap_eV": 3.74, "gap_is_direct": true, "least_direct_gap_eV": 3.74, "density_g_per_cm3": 3.88, "volume_Å3_per_atom": 39.83, "magnetic_order": "none", "formation_energy_with_spin_orbit_eV_per_atom": -1.254, "band_gap_with_spin_orbit_eV": 3.47, "least_direct_gap_with_spin_orbit_eV": 3.47, "dimensions_of_bonding": 3, "is_polar": true, "nearest_neighbours_Å": {"Zn–I": 2.61, "K–I": 3.49}, "neighbours": {"K1 and K2": "7 I at 3.49 to 3.69 Å", "Zn": "4 I (3 at 2.61 and 1 at 2.63 Å) [ZnI₄ tetrahedron, angles 103 to 114°]", "I1 and I2": "1 Zn at 2.61 to 2.63 Å and 4 K at 3.54 to 3.61 Å", "I3 and I4": "1 Zn at 2.61 Å and 3 K at 3.49 to 3.69 Å"}, "lowest_mixture_of_other_formulas": [{"formula": "KI", "space_group": "Fm-3m", "share_of_atoms": 0.571, "formation_energy_eV_per_atom": -1.693, "structure_is_from": "the Materials Project"}, {"formula": "ZnI2", "space_group": "I4_1/acd", "share_of_atoms": 0.429, "formation_energy_eV_per_atom": -0.673, "structure_is_from": "the Materials Project"}], "energy_above_that_mixture_meV_per_atom": -13}, "notes_on_the_results": {"notes": ["DFT reaches this structure both by itself and after a learned potential has taken the relaxation's first steps. No distortion of lower symmetry was looked for, except any that an order of spins or orbitals brings, so the crystal may be unstable against one.", "Another structure of this formula, one from the Materials Project in space group P2_1/m, lies 3 meV per atom above the crystal, which counts as a tie, and has nearly the same volume.", "No moments survive from a start with parallel spins.", "The band gap is direct, at Γ."], "on_the_method": {"known_error": "On compounds with a large volume per atom in our tests, it missed measured formation enthalpies by 0.06 eV per atom and volumes by 1.7% on average. Its competing phases and elements may have used any of our builds. Put on one zero, their energies agreed within 0.13 meV per atom in nine of ten, but about one magnetic run in fifty ended in another state."}}, "run_times": {"relaxation_and_ground_state": ["The learned potential PET-MAD, first guess at the structure, which DFT may not use (14 atoms): 10 s on 4 vCPUs (AMD EPYC).", "Our DFT code, r²SCAN+rVV10 single point, 2 runs (14 atoms, 3×3×3 k-mesh, spin-polarised): 15 to 20 s each on 16 vCPUs (Intel Xeon).", "Our DFT code, r²SCAN+rVV10 single point (14 atoms, 12 k-points): 18 s on 4 vCPUs (Intel Xeon).", "Our DFT code, r²SCAN+rVV10 relaxation, 3 runs (14 atoms): from 12 s (12 k-points, 5 steps) to 23 s (3×3×3 k-mesh, 6 steps) on 16 vCPUs (Intel Xeon), summing to 53 s.", "Our DFT code, r²SCAN+rVV10 single point with band energies (14 atoms, 3×3×3 k-mesh, bands at 55 k-points): 28 s on 16 vCPUs (Intel Xeon).", "Our DFT code, r²SCAN+rVV10 single point with band energies (14 atoms, 3×3×3 k-mesh, bands at 5 k-points): 28 s on 4 vCPUs (Intel Xeon).", "Our DFT code, r²SCAN+rVV10+SOC single point with band energies, 2 runs (14 atoms, 12 k-points): 32 s (bands at 12 k-points) and 39 s (with a search for the band edges over many further k-points) on 16 vCPUs (Intel Xeon).", "Together these used 54 vCPU-minutes."]}}